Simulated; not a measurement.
{"series": "Ions by the loss of NCMe from MCl3(NCMe), in the gas", "what_changes": "the central atom, M", "about": "These values are gathered from the members' own records, and the series may have further members that aren't given here. A pair of members is compared in the methods that have both. The methods disagree on it if two put it in opposite orders, each by more than any stated margin, and it's otherwise too close to tell if one is within that margin. Signs are counted likewise. A percentage is null where the mean size is within the margin. Agreement between methods doesn't show that they're right.", "quantities": [{"quantity": "the threshold at 0 K of dissociative ionisation, in eV", "methods_and_checks": ["A threshold is the least energy that an electron has to bring for the parts at rest, with no barrier or resonance calculated, and a negative one means that the step gives out energy. Single points in PySCF, in a triple-zeta basis with diffuse functions (quadruple zeta for CCSD(T)), on ωB97X-D3(BJ) structures, with a shared spin–orbit shift and, unless the value is vertical, zero-point energy. A member may never have been made. Each ion has the lowest form that any start reached. Other isomers weren't searched for, and may lie lower. The check that follows covers only the members that are marked as within it. On 16 measured thresholds of dissociative ionisation (of halomethanes, three hydrides and three carbonyls), ωB97M-V is off by a mean of 0.25 eV (2.1%), which passes the limit of 3% that was set beforehand, as do its trends."], "members": [{"member": "e⁻ + ScCl3(NCMe) → ScCl3⁺ + MeCN + 2 e⁻", "ωB97M-V": 12.3, "PBE0-D3(BJ)": 12.11, "r²SCAN-D4": 12.04, "B2GP-PLYP-D3(BJ)": 12.41, "CCSD(T)": 12.55}, {"member": "e⁻ + YCl3(NCMe) → YCl3⁺ + MeCN + 2 e⁻", "ωB97M-V": 11.94, "PBE0-D3(BJ)": 11.74, "r²SCAN-D4": 11.67, "B2GP-PLYP-D3(BJ)": 12.02, "CCSD(T)": 12.09}, {"member": "e⁻ + LaCl3(NCMe) → LaCl3⁺ + MeCN + 2 e⁻", "ωB97M-V": 11.27, "PBE0-D3(BJ)": 11.08, "r²SCAN-D4": 10.99, "B2GP-PLYP-D3(BJ)": 11.34, "CCSD(T)": 11.35}, {"member": "e⁻ + MoCl3(NCMe) → MoCl3⁺ + MeCN + 2 e⁻", "note": "MoCl3(NCMe) has 1 further Mo–C contact at a bonding distance (1.99 Å). The methods disagree on the spin of MoCl3(NCMe): the quartet is lower in ωB97M-V, by up to 0.03 eV. The relaxed MoCl3(NCMe) is taken as the doublet in every method.", "ωB97M-V": 9.83, "PBE0-D3(BJ)": 9.97, "r²SCAN-D4": 9.95, "B2GP-PLYP-D3(BJ)": 9.95, "CCSD(T)": 9.89}, {"member": "e⁻ + BCl3(NCMe) → BCl3⁺ + MeCN + 2 e⁻", "ωB97M-V": 11.72, "PBE0-D3(BJ)": 11.63, "r²SCAN-D4": 11.48, "B2GP-PLYP-D3(BJ)": 11.73, "CCSD(T)": 11.85}, {"member": "e⁻ + AlCl3(NCMe) → AlCl3⁺ + MeCN + 2 e⁻", "ωB97M-V": 12.6, "PBE0-D3(BJ)": 12.46, "r²SCAN-D4": 12.4, "B2GP-PLYP-D3(BJ)": 12.65, "CCSD(T)": 12.76}, {"member": "e⁻ + InCl3(NCMe) → InCl3⁺ + MeCN + 2 e⁻", "ωB97M-V": 11.95, "PBE0-D3(BJ)": 11.74, "r²SCAN-D4": 11.72, "B2GP-PLYP-D3(BJ)": 11.98, "CCSD(T)": 12.06}], "agreement": {"margin": 0.05, "all methods": {"on_each_member's_sign": {"agree": 7, "disagree": 0}, "on_each_pair's_order": {"agree": 20, "disagree": 0, "too_close_to_tell": 1}}, "PBE0-D3(BJ) against ωB97M-V": {"on_each_member's_sign": {"agree": 7, "disagree": 0}, "on_each_pair's_order": {"agree": 20, "disagree": 0, "too_close_to_tell": 1}, "mean_difference": -0.126, "mean_absolute_difference_as_percent_of_the_mean_size": 1.4, "mean_absolute_difference_in_changes_between_members_as_percent_of_their_mean_size": 12.5}, "r²SCAN-D4 against ωB97M-V": {"on_each_member's_sign": {"agree": 7, "disagree": 0}, "on_each_pair's_order": {"agree": 20, "disagree": 0, "too_close_to_tell": 1}, "mean_difference": -0.194, "mean_absolute_difference_as_percent_of_the_mean_size": 2.0, "mean_absolute_difference_in_changes_between_members_as_percent_of_their_mean_size": 12.9}, "B2GP-PLYP-D3(BJ) against ωB97M-V": {"on_each_member's_sign": {"agree": 7, "disagree": 0}, "on_each_pair's_order": {"agree": 20, "disagree": 0, "too_close_to_tell": 1}, "mean_difference": 0.0671, "mean_absolute_difference_as_percent_of_the_mean_size": 0.6, "mean_absolute_difference_in_changes_between_members_as_percent_of_their_mean_size": 4.9}, "CCSD(T) against ωB97M-V": {"on_each_member's_sign": {"agree": 7, "disagree": 0}, "on_each_pair's_order": {"agree": 20, "disagree": 0, "too_close_to_tell": 1}, "mean_difference": 0.134, "mean_absolute_difference_as_percent_of_the_mean_size": 1.2, "mean_absolute_difference_in_changes_between_members_as_percent_of_their_mean_size": 7.3}}}, {"quantity": "the threshold at 0 K of dissociative attachment, with the electron on what remains, in eV", "methods_and_checks": ["A threshold is the least energy that an electron has to bring for the parts at rest, with no barrier or resonance calculated, and a negative one means that the step gives out energy. Single points in PySCF, in a triple-zeta basis with diffuse functions (quadruple zeta for CCSD(T)), on ωB97X-D3(BJ) structures, with a shared spin–orbit shift and, unless the value is vertical, zero-point energy. A member may never have been made. Each ion has the lowest form that any start reached. Other isomers weren't searched for, and may lie lower. Thresholds of attachment aren't checked against measurements."], "members": [{"member": "e⁻ + ScCl3(NCMe) → ScCl3⁻ + MeCN", "ωB97M-V": -0.55, "PBE0-D3(BJ)": -0.48, "r²SCAN-D4": -0.45, "B2GP-PLYP-D3(BJ)": -0.32, "CCSD(T)": -0.26}, {"member": "e⁻ + YCl3(NCMe) → YCl3⁻ + MeCN", "ωB97M-V": -0.11, "PBE0-D3(BJ)": -0.21, "r²SCAN-D4": -0.24, "B2GP-PLYP-D3(BJ)": -0.11, "CCSD(T)": -0.18}, {"member": "e⁻ + LaCl3(NCMe) → LaCl3⁻ + MeCN", "ωB97M-V": -0.21, "PBE0-D3(BJ)": -0.32, "r²SCAN-D4": -0.37, "B2GP-PLYP-D3(BJ)": -0.24, "CCSD(T)": -0.34}, {"member": "e⁻ + MoCl3(NCMe) → MoCl3⁻ + MeCN", "note": "MoCl3(NCMe) has 1 further Mo–C contact at a bonding distance (1.99 Å). The methods disagree on the spin of MoCl3(NCMe): the quartet is lower in ωB97M-V, by up to 0.03 eV. The relaxed MoCl3(NCMe) is taken as the doublet in every method. CCSD(T) is unsure, since its triples move it by 0.75 eV for this value.", "ωB97M-V": -1.79, "PBE0-D3(BJ)": -1.41, "r²SCAN-D4": -1.13, "B2GP-PLYP-D3(BJ)": -1.31, "CCSD(T)": -1.58}, {"member": "e⁻ + BCl3(NCMe) → BCl3⁻ + MeCN", "ωB97M-V": -0.1, "PBE0-D3(BJ)": -0.19, "r²SCAN-D4": -0.31, "B2GP-PLYP-D3(BJ)": -0.14, "CCSD(T)": -0.19}, {"member": "e⁻ + AlCl3(NCMe) → AlCl3⁻ + MeCN", "ωB97M-V": -0.02, "PBE0-D3(BJ)": -0.19, "r²SCAN-D4": -0.19, "B2GP-PLYP-D3(BJ)": -0.06, "CCSD(T)": -0.1}, {"member": "e⁻ + InCl3(NCMe) → InCl3⁻ + MeCN", "ωB97M-V": -1.49, "PBE0-D3(BJ)": -1.53, "r²SCAN-D4": -1.59, "B2GP-PLYP-D3(BJ)": -1.45, "CCSD(T)": -1.46}], "agreement": {"margin": 0.05, "all methods": {"on_each_member's_sign": {"agree": 6, "disagree": 0, "too_close_to_tell": 1}, "on_each_pair's_order": {"agree": 16, "disagree": 2, "too_close_to_tell": 3}}, "PBE0-D3(BJ) against ωB97M-V": {"on_each_member's_sign": {"agree": 6, "disagree": 0, "too_close_to_tell": 1}, "on_each_pair's_order": {"agree": 17, "disagree": 1, "too_close_to_tell": 3}, "mean_difference": -0.00857, "mean_absolute_difference_as_percent_of_the_mean_size": 22.5, "mean_absolute_difference_in_changes_between_members_as_percent_of_their_mean_size": 24.3}, "r²SCAN-D4 against ωB97M-V": {"on_each_member's_sign": {"agree": 6, "disagree": 0, "too_close_to_tell": 1}, "on_each_pair's_order": {"agree": 18, "disagree": 1, "too_close_to_tell": 2}, "mean_difference": -0.00143, "mean_absolute_difference_as_percent_of_the_mean_size": 35.8, "mean_absolute_difference_in_changes_between_members_as_percent_of_their_mean_size": 37.6}, "B2GP-PLYP-D3(BJ) against ωB97M-V": {"on_each_member's_sign": {"agree": 6, "disagree": 0, "too_close_to_tell": 1}, "on_each_pair's_order": {"agree": 18, "disagree": 1, "too_close_to_tell": 2}, "mean_difference": 0.0914, "mean_absolute_difference_as_percent_of_the_mean_size": 20.1, "mean_absolute_difference_in_changes_between_members_as_percent_of_their_mean_size": 25.4}, "CCSD(T) against ωB97M-V": {"on_each_member's_sign": {"agree": 6, "disagree": 0, "too_close_to_tell": 1}, "on_each_pair's_order": {"agree": 19, "disagree": 1, "too_close_to_tell": 1}, "mean_difference": 0.0229, "mean_absolute_difference_as_percent_of_the_mean_size": 21.1, "mean_absolute_difference_in_changes_between_members_as_percent_of_their_mean_size": 23.1}}}]}